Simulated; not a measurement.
{"formula": "FeIr3Al4", "space_group": "I4/mmm", "property": "orbital make-up of the electronic states", "method": {"name": "r²SCAN, with Löwdin's projections of the states", "program": "our DFT code", "known_error": "In our tests on 61 crystals, our DFT code and VASP agreed within 0.05 eV on a centre and 1 point on a share nine times in ten, but another choice of orbitals often changes a share by 10 to 60% of itself, and typically moves a centre by 0.1 eV, or by 0.3 for an early metal's d and 0.7 for a metal's p."}, "notes": ["Our DFT code projects the states on free atoms' orbitals, made orthogonal by Löwdin's method, and our own script averages over energy, so counts and shares are approximate.", "A shell's centre is the mean energy of the middle 80% of its filled states, over all its element's atoms, and its marks are the means around their 10% and 90% points. Its count includes its share of the bonds, so a formally empty shell has one too.", "Energies are from the Fermi level, and states are counted down to −12 eV, or −17 for Al 3p. A shell may have gaps between its marks, so its centre is a mean and needn't be a level. Weight in a distant band can pull a mark far out, and the centre too.", "Densities of states are of both spins, and are converged to about 5%, except beside narrow peaks and in dips. Those at the Fermi level are averaged over about 0.1 eV, so beside a steep edge they take in its tail.", "The rest of the states lies in shells that aren't named, such as most elements' outer s, or in no orbital, as between the atoms. Most metals' empty p shells aren't projected on, so their neighbours' counts and shares take in part of that weight.", "These states are calculated without spin–orbit coupling, which would split Ir 5d.", "The remaining notes are on the crystal's structure and ground state.", "r²SCAN puts the magnetic metals Cr, Fe and Co too low in energy beside many of their compounds, so one that has been made can seem unstable, most of all where that element is among its competing phases."], "caution": "The crystal's structure or ground state is in some doubt; see the notes after the results.", "structure": {"cell": {"a": 4.18, "c": 11.846}, "sites": [["Fe", "2a", 0, 0, 0], ["Ir", "2b", 0, 0, 0.5], ["Ir", "4e", 0, 0, 0.2483], ["Al", "8g", 0, 0.5, 0.1203]], "relaxed_in": "r²SCAN", "starting_structure": "a guess, made by putting other elements into another crystal's structure, and relaxing or resizing it with learned potentials"}, "values": {"filled_shells": {"Fe 3d": {"electrons_per_atom": 7.2, "centre_eV": -1.19, "lower_mark_eV": -3.5, "upper_mark_eV": -0.5}, "Ir 5d": {"electrons_per_atom": 8.2, "centre_eV": -3.53, "lower_mark_eV": -6.2, "upper_mark_eV": -1.4}, "Al 3p": {"electrons_per_atom": 2.2, "centre_eV": -4.73, "lower_mark_eV": -8.6, "upper_mark_eV": -1.4}}, "states_at_the_fermi_level_per_eV_per_atom": 0.17, "mean_states_per_eV_per_atom_in_ranges_from_the_fermi_level": {"−1.5 to 0 eV": 0.78, "−0.3 to 0 eV": 0.21, "0 to 0.3 eV": 0.14, "0 to 1.5 eV": 0.29}, "shares_at_the_fermi_level_percent": {"Ir 5d": 32, "Fe 3d": 31, "Al 3p": 23, "the rest": 15}, "states_at_the_fermi_level_per_eV_per_atom_of_its_element": {"Fe 3d": 0.41, "Ir 5d": 0.14, "Al 3p": 0.077}}, "ground_state": {"method": "r²SCAN", "program": "our DFT code", "energy_above_hull_meV_per_atom": 7, "magnetic_order": "none"}, "notes_on_the_results": {"notes": ["Within 1.5 eV of the Fermi level the density of states, per eV and atom and averaged over about 0.1 eV, is highest (1.42) at −0.90 eV. It stays above half of that from −1.38 to −0.48 eV. Within 1.5 eV of the Fermi level it is lowest (0.082) at +0.75 eV.", "The remaining notes are on the crystal's structure and ground state.", "Learned potentials relaxed some other structures of this formula and put them higher, and DFT didn't calculate them, so one may still be lower."]}, "run_times": {"this_property": ["Our DFT code, r²SCAN single point with density of states (8 atoms, 9×9×9 k-mesh, 17×17×17 k-mesh for the density of states): 12 s on 16 vCPUs (AMD EPYC)."]}}